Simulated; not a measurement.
{"formula": "CrMn2Pt9", "space_group": "P4/mmm", "property": "magnetic moments under pressure", "method": {"name": "r²SCAN, from cells of slightly less and more volume with the shape and atoms relaxed, at 0 K", "program": "dft", "known_error": "In our tests of r²SCAN on three strongly magnetic metals, the net moment's fall with pressure was within 12% of the measured one in two of them, but three times too small in YFe₂, and in 29 crystals whose d ln m/d ln V was 1 or more, another meta-GGA found no magnetic order in half, and typically differed by a factor of two in the rest."}, "notes": ["The values leave out spin–orbit coupling.", "The remaining notes are on the crystal's structure and ground state.", "r²SCAN puts the magnetic metals Cr, Fe and Co too low in energy beside many of their compounds, so one that has been made can seem unstable, most of all where that element is among its competing phases.", "r²SCAN can give a metal moments that are too large, or that the real one lacks, and can choose the wrong order."], "caution": "The crystal's structure or ground state is in some doubt; see the notes after the results.", "structure": {"cell": {"a": 3.904, "c": 11.712}, "sites": [["Cr", "1a", 0, 0, 0], ["Mn", "2g", 0, 0, 0.3332], ["Pt", "1c", 0.5, 0.5, 0], ["Pt", "2e", 0, 0.5, 0.5], ["Pt", "2h", 0.5, 0.5, 0.3328], ["Pt", "4i", 0, 0.5, 0.1647]], "relaxed_in": "r²SCAN", "starting_structure": "a calculated one from the Alexandria database"}, "values": {"log_moment_slope_with_log_volume": 0.52, "hydrostatic_bulk_modulus_GPa": 232}, "ground_state": {"method": "r²SCAN", "program": "dft", "energy_above_hull_meV_per_atom": 3, "magnetic_order": "antiferromagnetic", "kind_of_order_is_decided_in_this_method": false}, "notes_on_the_results": {"notes": ["With 2% less and more volume (steps of 0.02 in ln V), and the shape and atoms relaxed, in the same magnetic order, the pressure changes by +4.88 and −4.38 GPa, which is a bulk modulus of 232 GPa. Each 1% of volume changes a by 0.34% and c by 0.33%.", "The integral of the spin density's size, which is 1.10 μB per atom, changes by −1.05% when squeezed and by +1.03% when stretched, so d ln m/d ln V is 0.52.", "The remaining notes are on the crystal's structure and ground state.", "The magnetic order is undecided, since the lowest states are too close to rank with confidence."]}, "run_times": {"this_property": ["r²SCAN relaxation in a fixed cell, 5 runs (24 atoms, 324 k-points, spin-polarised): from 31 s (2 steps) to 2.9 min (3 steps) on 16 vCPUs, summing to 7.6 min."]}}